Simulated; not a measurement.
{"formula": "C12H16Cs2N12O16Zn", "space_group": "C2/m", "property": "effective masses", "method": {"name": "r²SCAN+rVV10 without spin–orbit coupling or phonons, as the bare bands' conductivity masses, averaged over each edge's carriers at 300 K", "program": "The DFT code and BoltzTraP2 26.3.1", "known_error": "We have no test on bands as narrow as its holes', whose masses depend strongly on the functional, and whose real carriers often hop as small polarons, while in our tests the electrons' masses of 12 semiconductors were 8% off HSE06's."}, "notes": ["A carrier's mass is the harmonic mean over directions.", "The distance to the next band is the least at one k-point, among the states within 0.1 eV of the edge.", "A density-of-states mass gives the effective density of states at 300 K, and can lie under the conductivity mass where a band isn't parabolic.", "The remaining notes are on the crystal's structure and ground state.", "The gap in r²SCAN+rVV10 is typically 20 to 30% too narrow, by our tests."], "values": {"electron_mass_mₑ": 2.8, "electron_masses_by_direction_mₑ": {"at 3° from the normal to the bc plane": 1.2, "at 3° from c": 4.8, "along b": 19}, "electron_density_of_states_mass_mₑ": 3.4, "effective_density_of_conduction_states_at_300_K_per_cm3": 1.6e+20, "conduction_bottom_at": "Γ", "distance_to_the_next_conduction_band_eV": 0.1, "hole_mass_mₑ": 14, "hole_masses_by_direction_mₑ": {"at 9° from the normal to the bc plane": 9.9, "along b": 12, "at 9° from c": 26}, "hole_density_of_states_mass_mₑ": 9.8, "effective_density_of_valence_states_at_300_K_per_cm3": 7.7e+20, "valence_top_at": "Γ", "distance_to_the_next_valence_band_eV": 0.0}, "structure": {"cell": {"a": 11.307, "b": 16.412, "c": 6.831, "beta": 104.55}, "sites": [["Cs", "4i", 0.3326, 0, 0.6688], ["Zn", "2a", 0, 0, 0], ["C", "4g", 0, 0.3073, 0], ["C", "4h", 0, 0.318, 0.5], ["C", "8j", 0.0998, 0.1882, 0.6025], ["C", "8j", 0.1011, 0.1774, 0.0959], ["O", "4g", 0, 0.3817, 0], ["O", "4h", 0, 0.3925, 0.5], ["O", "4i", 0.0601, 0, 0.3169], ["O", "4i", 0.1858, 0, -0.0003], ["O", "8j", 0.1934, 0.1537, 0.7016], ["O", "8j", 0.1974, 0.1431, 0.1877], ["N", "4g", 0, 0.1355, 0], ["N", "4h", 0, 0.1466, 0.5], ["N", "8j", 0.0982, 0.2726, 0.5988], ["N", "8j", 0.0992, 0.2615, 0.0948], ["H", "8j", 0.0334, 0.0488, 0.3778], ["H", "8j", 0.1747, 0.3038, 0.6781], ["H", "8j", 0.1781, 0.2923, 0.1678], ["H", "8j", 0.2111, 0.0484, 0.0847]], "relaxed_in": "r²SCAN+rVV10", "starting_structure": "a measured one from the Crystallography Open Database"}, "ground_state": {"method": "r²SCAN+rVV10", "program": "dft", "energy_above_hull_meV_per_atom": 4, "magnetic_order": "none"}, "run_times": {"this_property": ["r²SCAN+rVV10 single point with band energies, 5 runs (59 atoms, 16 k-points): from 23 s (bands at 33 k-points) to 72 s (bands at 320 k-points) on 16 vCPUs (AMD EPYC), summing to 3.9 min.", "BoltzTraP2, band interpolation and Boltzmann transport (59 atoms, 15 bands, 489 irreducible k-points): 8 s on 4 vCPUs (AMD EPYC).", "Together these used 62 vCPU-minutes."]}}